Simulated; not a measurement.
{"formula": "Cd(H2PO2)2", "space_group": "C2/c", "property": "large polarons", "method": {"name": "r²SCAN+rVV10, by Fröhlich's model and Feynman's solution of it, from the band masses, the Born charges and the vibrations at Γ, with the response to a field in r²SCAN", "program": "dft", "known_error": "In our tests on six simple semiconductors and halides, the electrons' coupling lay within 20% of the value that follows from measurements in five (listed by Devreese, arXiv:cond-mat/0004497) and was half of it in CuCl (whose measured phonon we took from memory), and holes, edges of d or f bands and compounds of Pb, Bi or Po weren't tested."}, "notes": ["Masses are in electron masses, at the polar phonons' energy from each band edge, and α is the Fröhlich coupling. The model leaves out short-range forces, which can trap a carrier whatever its α.", "Here k is in the reciprocal vectors of the cell that is given.", "The remaining notes are on the crystal's structure and ground state.", "The gap in r²SCAN+rVV10 is typically 20 to 30% too narrow, by our tests."], "caution": "Some of these results are doubtful; see the notes after them.", "structure": {"cell": {"a": 15.118, "b": 5.468, "c": 6.397, "beta": 103.09}, "sites": [["Cd", "4e", 0, 0.1759, 0.25], ["H", "8f", 0.1706, 0.2114, 0.9423], ["H", "8f", 0.2215, 0.3005, 0.6512], ["P", "8f", 0.1427, 0.3095, 0.734], ["O", "8f", 0.0727, 0.1322, 0.6077], ["O", "8f", 0.1153, 0.4272, 0.246]], "relaxed_in": "r²SCAN+rVV10", "starting_structure": "a measured one from the Crystallography Open Database"}, "values": {"electron_frohlich_coupling": 5.5, "electron_polaron_binding_meV": null, "electron_polaron_mass_m_e": null, "hole_frohlich_coupling": 6.58, "hole_polaron_binding_meV": null, "hole_polaron_mass_m_e": null, "mean_longitudinal_polar_phonon_meV": 41}, "ground_state": {"method": "r²SCAN+rVV10", "program": "dft", "energy_above_hull_meV_per_atom": 50, "magnetic_order": "none"}, "notes_on_the_results": {"notes": ["ε∞ is 2.75 and ε₀ is 5.67, and 1/ε∞ − 1/ε₀, as a mean over directions, is 0.184. The longitudinal polar modes that screen most lie between 18 and 149 meV. One mean stands for them only roughly.", "Electrons, at a point near k = (0.66, 0.06, −0.11): the conductivity mass is 1.9, and α uses ⟨√m⟩² = 2.4. Summed over the polar modes, α is 5.50, and with a mean phonon of 41 meV the length √(ħ/2mω) is 6.2 Å. The polaron is bound by 251 meV, and its mass is 43. With the band's anisotropy, the coupling is taken to add to the polaron's mass as α = 7.55 would in a round band. By direction and band, the masses run from about 0.95 to 11 or more, so one mass stands for them only roughly. The polaron's binding and mass count as no value, since so strongly coupled a carrier may well trap itself and hop, which a large polaron's model doesn't describe.", "Holes, at a point near k = (1.01, 0.4, −0.36): the conductivity mass is 3.2, and α uses ⟨√m⟩² = 3.3. Summed over the polar modes, α is 6.58, and with a mean phonon of 41 meV the length √(ħ/2mω) is 5.3 Å. The polaron is bound by 309 meV, and its mass is 39. The polaron's binding and mass count as no value, since so strongly coupled a carrier may well trap itself and hop, which a large polaron's model doesn't describe."]}, "run_times": {"this_property": ["r²SCAN+rVV10 finite-difference Γ-point phonons with their ground state (22 atoms, 48 k-points): 2.1 min on 16 vCPUs (AMD EPYC).", "r²SCAN DFPT permittivity and Born charges with their ground state (22 atoms, 48 k-points, further k-points of its own for the field's response): 12 s on 16 vCPUs (AMD EPYC).", "r²SCAN+rVV10 single point with band energies, 6 runs (22 atoms, 48 k-points): from 4 s (bands at 11 k-points) to 17 s (bands at 393 k-points) on 16 vCPUs (AMD EPYC), summing to 56 s.", "r²SCAN+rVV10 single point with band energies, 2 runs (22 atoms, 48 k-points, bands at 1 k-point): 7 to 8 s each on 4 vCPUs (AMD EPYC).", "Together these used 52 vCPU-minutes."]}}